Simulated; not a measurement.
{"formula": "Ti(SO4)2", "space_group": "C2/m", "property": "orbital make-up of the electronic states", "method": {"name": "r²SCAN+rVV10, with Löwdin's projections of the states", "program": "our DFT code", "known_error": "In our tests on 61 crystals, our DFT code and VASP agreed within 0.05 eV on a centre and 1 point on a share nine times in ten, but another choice of orbitals often changes a share by 10 to 60% of itself, and typically moves a centre by 0.1 eV, or by 0.3 for an early metal's d and 0.7 for a metal's p."}, "notes": ["Our DFT code projects the states on free atoms' orbitals, made orthogonal by Löwdin's method, and our own script averages over energy, so counts and shares are approximate.", "A shell's centre is the mean energy of the middle 80% of its filled states, over all its element's atoms, and its marks are the means around their 10% and 90% points. Its count includes its share of the bonds, so a formally empty shell has one too.", "What a shell has below the lowest energy that is counted, as in the 2s bands of N, O and F, is left out, so its count can be short.", "Energies are from the valence-band top, and states are counted down to −12 eV. A shell may have gaps between its marks, so its centre is a mean and needn't be a level. Weight in a distant band can pull a mark far out, and the centre too.", "The shares of the highest filled and the lowest empty state are means over any states that are degenerate with them. Those within 0.3 eV can differ, since a flatter band nearby can outweigh that state.", "The rest of the states lies in shells that aren't named, such as most elements' outer s, or in no orbital, as between the atoms. Most metals' empty p shells aren't projected on, so their neighbours' counts and shares take in part of that weight.", "The remaining notes are on the crystal's structure and ground state.", "The gap in r²SCAN+rVV10 is typically 20 to 30% too narrow, by our tests."], "caution": "The crystal's structure or ground state is in some doubt; see the notes after the results.", "structure": {"cell": {"a": 9.361, "b": 6.48, "c": 4.623, "beta": 98.99}, "sites": [["Ti", "2a", 0, 0, 0], ["S", "4i", 0.1976, 0, 0.6615], ["O", "4i", 0.1537, 0, 0.3361], ["O", "4i", 0.35, 0, 0.7385], ["O", "8j", 0.1205, 0.1786, 0.7847]], "relaxed_in": "r²SCAN+rVV10", "starting_structure": "a calculated one from the Alexandria database"}, "values": {"filled_shells": {"Ti 3d": {"electrons_per_atom": 1.9, "centre_eV": -3.78, "lower_mark_eV": -7.5, "upper_mark_eV": -1.1}, "S 3p": {"electrons_per_atom": 1.2, "centre_eV": -6.05, "lower_mark_eV": -7.0, "upper_mark_eV": -3.1}, "O 2p": {"electrons_per_atom": 4.8, "centre_eV": -2.81, "lower_mark_eV": -6.9, "upper_mark_eV": -0.3}}, "shares_within_0.3_eV_of_the_valence_band_top_percent": {"O 2p": 98, "Ti 3d": 1, "the rest": 1}, "shares_within_0.3_eV_of_the_conduction_band_bottom_percent": {"Ti 3d": 89, "O 2p": 6, "S 3p": 1, "the rest": 4}, "shares_of_the_highest_filled_state_percent": {"O 2p": 96, "Ti 3d": 2, "the rest": 2}, "shares_of_the_lowest_empty_state_percent": {"Ti 3d": 90, "O 2p": 4, "the rest": 6}}, "ground_state": {"method": "r²SCAN+rVV10", "program": "our DFT code", "energy_above_hull_meV_per_atom": 106, "magnetic_order": "none"}, "notes_on_the_results": {"notes": ["The remaining notes are on the crystal's structure and ground state.", "The crystal's relaxation moved far from the starting structure.", "The crystal lies 106 meV per atom above another structure of this formula, one from our own calculations in space group P-3."]}, "run_times": {"this_property": ["Our DFT code, r²SCAN+rVV10 single point with density of states (11 atoms, 150 k-points, 1,452-point k-mesh for the density of states): 22 s on 16 vCPUs (AMD EPYC)."]}}